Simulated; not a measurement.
{"formula": "Li2HgCdF6", "space_group": "Cm", "property": "relaxed structure and formation energy", "method": {"name": "r²SCAN", "program": "dft", "known_error": "On oxides and halides in our tests, it missed measured formation enthalpies by 0.07 eV per atom and volumes by 1% on average. Its competing phases and elements may have used any of our builds. Put on one zero, their energies agreed within 0.13 meV per atom in nine of ten, but about one magnetic run in fifty ended in another state."}, "notes": ["A learned potential took the relaxation's first steps, and DFT finished it. No distortion of lower symmetry was looked for, except any that an order of spins or orbitals brings, so the crystal may be unstable against one.", "The values with spin–orbit coupling rest on a further run, with no atom moved. All the others leave it out.", "The hull is built from a list of measured and predicted phases of these elements, in the same method. Most of those were relaxed by a learned potential and then loosely by DFT, which in a few left the potential's cell as it was.", "A label such as F1 counts that element's sites, in the structure's order.", "The formation energy is relative to bcc Li, solid Hg, hcp Cd and F₂ molecules.", "Our list of phases has no other structure of this formula, so none was compared.", "The gap of a halide in r²SCAN is typically 25 to 35% too narrow, by our tests.", "With spin–orbit coupling a gap in r²SCAN is usually too narrow, so it needn't be nearer the real one than the gap without."], "structure": {"cell": {"a": 7.535, "b": 7.729, "c": 5.338, "beta": 134.54}, "sites": [["Li", "4b", 0, 0.2467, 0], ["Hg", "2a", 0.4884, 0, 0.5052], ["Cd", "2a", 0.9802, 0, 0.4555], ["F", "2a", 0.0192, 0, 0.8936], ["F", "2a", 0.5374, 0, 0.1549], ["F", "4b", 0.2442, 0.182, 0.5097], ["F", "4b", 0.2505, 0.3124, 1.0011]], "relaxed_in": "r²SCAN", "before_relaxation": {"source": "a calculated one from the Alexandria database", "space_group": "Cm", "cell": {"a": 7.712, "b": 8.055, "c": 5.424, "beta": 134.29}, "sites": [["Li", "4b", 0, 0.2463, 0], ["Hg", "2a", 0.4789, 0, 0.502], ["Cd", "2a", 0.9745, 0, 0.4451], ["F", "2a", 0.0338, 0, 0.9002], ["F", "2a", 0.5495, 0, 0.1764], ["F", "4b", 0.2412, 0.1782, 0.5107], ["F", "4b", 0.248, 0.3172, 0.9958]]}}, "values": {"formation_energy_eV_per_atom": -2.466, "energy_above_hull_meV_per_atom": 35, "cohesive_energy_eV_per_atom": 3.46, "band_gap_eV": 3.12, "gap_is_direct": true, "least_direct_gap_eV": 3.12, "density_g_per_cm3": 6.61, "volume_Å3_per_atom": 11.08, "magnetic_order": "none", "formation_energy_with_spin_orbit_eV_per_atom": -2.459, "band_gap_with_spin_orbit_eV": 2.99, "least_direct_gap_with_spin_orbit_eV": 3.04, "dimensions_of_bonding": 3, "is_polar": true, "nearest_neighbours_Å": {"Li–F": 1.94, "Cd–F": 2.14, "Hg–F": 2.15}, "neighbours": {"Li": "6 F at 1.94 to 2.07 Å [LiF₆ octahedron, angles 84 to 95°]", "Hg": "6 F at 2.15 to 2.64 Å [1 more F at 2.94 Å]", "Cd": "6 F at 2.14 to 2.49 Å", "F1 and F4": "2 Li at 1.94 to 2.02 Å, 1 Cd at 2.14 to 2.26 Å and 1 Hg at 2.38 to 2.64 Å", "F2 and F3": "2 Li at 1.95 to 2.07 Å, 1 Hg at 2.15 to 2.33 Å and 1 Cd at 2.28 to 2.49 Å"}, "shortest_distances_of_other_pairs_Å": {"Li–Cd": 3.17, "Li–Hg": 3.24, "Hg–Cd": 3.62, "Li–Li": 3.77}, "lowest_mixture_of_other_formulas": [{"formula": "LiF", "space_group": "Fm-3m", "share_of_atoms": 0.4, "formation_energy_eV_per_atom": -3.171, "structure_is_from": "the Materials Project"}, {"formula": "CdF2", "space_group": "Fm-3m", "share_of_atoms": 0.3, "formation_energy_eV_per_atom": -2.495, "structure_is_from": "the Materials Project"}, {"formula": "HgF2", "space_group": "Fm-3m", "share_of_atoms": 0.3, "formation_energy_eV_per_atom": -1.614, "structure_is_from": "the Materials Project"}], "energy_above_that_mixture_meV_per_atom": 35}, "notes_on_the_results": {"notes": ["Through its 6 F, Li shares edges with 2 Hg and 2 Cd, and corners with 6 Li (Li–F–Li 141 to 151°), 2 Hg and 2 Cd. Through its 6 F, Hg shares edges with 4 Li and 2 Cd, and corners with 4 Li and 2 Cd. Through its 6 F, Cd shares edges with 4 Li and 2 Hg, and corners with 4 Li and 2 Hg.", "No moments survive from a start with parallel spins.", "The band gap is direct, at Γ."]}, "run_times": {"relaxation_and_ground_state": ["The learned potential PET-MAD, first guess at the structure, which DFT may not use (10 atoms): 9 s on 4 vCPUs (AMD EPYC).", "r²SCAN single point, 3 runs (10 atoms): from 8 s (60 k-points) to 25 s (7×7×7 k-mesh) on 4 vCPUs (Intel Xeon), summing to 50 s.", "r²SCAN relaxation (10 atoms, 72 k-points, 5 steps): 17 s on 4 vCPUs (Intel Xeon).", "r²SCAN single point with band energies, 2 runs (10 atoms, 75 k-points): 11 s (bands at 5 k-points) and 29 s (bands at 158 k-points) on 4 vCPUs (Intel Xeon).", "r²SCAN+SOC single point with band energies, 2 runs (10 atoms, 60 k-points): 6 s (with a search for the band edges over many further k-points) and 11 s (bands at 11 k-points) on 16 vCPUs.", "Together these used 12 vCPU-minutes."]}}